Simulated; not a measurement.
{"formula": "LiAtO3", "space_group": "P6_3", "property": "electric field gradients and quadrupole couplings", "method": {"name": "r²SCAN", "program": "dft", "known_error": "In our tests on 74 crystals, 83 quadrupole couplings of various elements lay typically 10% from the measured ones, and within 25% four times in five, though small ones can be far off."}, "notes": ["The gradients are for atoms at rest. Vzz is the tensor's principal value of largest size. A coupling is the size of eQVzz/h, for the isotope's tabulated quadrupole moment Q (Stone, IAEA, INDC(NDS)-0833, 2021).", "Spin–orbit coupling is left out, which can move the gradients at and beside At. In our tests it moved some heavy elements' by next to nothing, and Bi's in Bi₂Se₃ by over half.", "We haven't compared a gradient at At with measurement, so the known error doesn't cover it.", "The remaining notes are on the crystal's structure and ground state.", "Nearly all the compounds of At from which the hull is built are copies of like elements' compounds, so a missing competing phase is likelier than usual.", "Spin–orbit coupling, left out unless a result names it, is strong in At. In our r²SCAN tests it raised four astatides' formation energies by 0.2 eV per At atom, lowered KAtF₄'s by as much, and narrowed the astatides' gaps by up to 0.9 eV.", "The gap in r²SCAN is typically 20 to 30% too narrow, by our tests.", "With spin–orbit coupling a gap in r²SCAN is usually too narrow, so it needn't be nearer the real one than the gap without."], "caution": "The crystal's structure or ground state is in some doubt; see the notes after the results.", "structure": {"cell": {"a": 5.426, "c": 4.94}, "sites": [["Li", "2a", 0, 0, 0], ["At", "2b", "1/3", "2/3", 0.0336], ["O", "6c", 0.0535, 0.3354, 0.2418]], "relaxed_in": "r²SCAN", "starting_structure": "a guess, made by putting other elements into another crystal's structure, with its cell estimated from like compounds, by learned potentials and a fit to DFT's volumes"}, "values": {"sites": {"Li": {"Vzz_1e21_V_per_m2": 0.052, "asymmetry": 0.0, "Vzz_axis": "along c", "isotope": "7Li", "quadrupole_coupling_size_MHz": 0.05, "highest_NQR_line_MHz": 0.025}, "At": {"Vzz_1e21_V_per_m2": -66.7, "asymmetry": 0.0}, "O": {"Vzz_1e21_V_per_m2": 12.5, "asymmetry": 0.35, "isotope": "17O", "quadrupole_coupling_size_MHz": 7.72, "highest_NQR_line_MHz": 2.26}}}, "ground_state": {"method": "r²SCAN", "program": "dft", "energy_above_hull_meV_per_atom": 26, "magnetic_order": "none"}, "notes_on_the_results": {"notes": ["The remaining notes are on the crystal's structure and ground state.", "The crystal lies 26 meV per atom above another structure of this formula, one built by analogy with a form of NaIO₃, in space group Pnma."]}, "run_times": {"this_property": ["r²SCAN single point with electric field gradients (10 atoms, 392 k-points): 25 s on 4 vCPUs (Intel Xeon)."]}}